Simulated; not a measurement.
{"formula": "Mn2Pd5Si", "space_group": "Pbam", "property": "plasma frequency and Fermi velocity", "method": {"name": "r²SCAN", "program": "The DFT code and BoltzTraP2 26.3.1", "known_error": "In our tests on 28 metals, its plasma frequencies missed the measured ones by 13% in the median and were mostly too high, most of all in the magnets Fe and FeSn, at 1.7 and 2.6 times the measured."}, "notes": ["BoltzTraP2 interpolated the bands from 1035 irreducible k-points. The sums over the Fermi surface are at 300 K, without spin–orbit coupling. The plasma frequency is Drude's, unscreened. All electrons are taken to have one mean free path λ, which isn't calculated. Correlations that make electrons heavier are left out.", "These are the figures of the magnetic order that is given, and can change much with that order.", "The remaining notes are on the crystal's structure and ground state.", "r²SCAN can give a metal moments that are too large, or that the real one lacks, and can choose the wrong order."], "structure": {"cell": {"a": 5.402, "b": 10.522, "c": 4.079}, "sites": [["Mn", "4g", 0.1691, 0.142, 0], ["Pd", "2b", 0, 0, 0.5], ["Pd", "4g", 0.1783, 0.3982, 0], ["Pd", "4h", 0.0757, 0.7338, 0.5], ["Si", "2d", 0, 0.5, 0.5]], "relaxed_in": "r²SCAN", "starting_structure": "a calculated one from the Alexandria database"}, "values": {"plasma_frequency_eV": 2.94, "rms_fermi_velocity_1e5_m_per_s": 4.69, "resistivity_times_mean_free_path_1e-16_ohm_m2": 29.1, "lowest_plasma_frequency_eV": 2.72, "highest_plasma_frequency_eV": 3.08, "resistivity_times_mean_free_path_along_best_axis_1e-16_ohm_m2": 25.5, "resistivity_times_mean_free_path_along_worst_axis_1e-16_ohm_m2": 35.4}, "ground_state": {"method": "r²SCAN", "program": "dft", "energy_above_hull_meV_per_atom": 12, "magnetic_order": "antiferromagnetic"}, "notes_on_the_results": {"notes": ["The plasma frequency is 3.08 eV along a, 3.00 along c and 2.72 along b, with a root mean square of 2.94. On their own k-mesh, these sums have 0.22 states per eV and atom at the Fermi level.", "The resistivity times λ is 25.5 × 10⁻¹⁶ Ω m² along c, 28.1 along a and 35.4 along b, with a harmonic mean of 29.1."]}, "run_times": {"this_property": ["r²SCAN single point with band energies, 11 runs (16 atoms, 378 k-points, spin-polarised): from 44 s (bands at 64 k-points) to 2.4 min (bands at 320 k-points) on 16 vCPUs, summing to 18 min.", "BoltzTraP2, band interpolation and Boltzmann transport, 4 runs (16 atoms, 14 bands): from 7 s (64 irreducible k-points) to 9 s (1,035 irreducible k-points) on 4 vCPUs, summing to 32 s.", "Together these used 4.9 vCPU-hours."]}}